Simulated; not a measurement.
{"formula": "LaPdAg", "space_group": "P-62m", "property": "plasma frequency and Fermi velocity", "method": {"name": "r²SCAN", "program": "The DFT code and BoltzTraP2 26.3.1", "known_error": "In our tests on 28 metals, its plasma frequencies missed the measured ones by 13% in the median and were mostly too high, most of all in the magnets Fe and FeSn, at 1.7 and 2.6 times the measured."}, "notes": ["BoltzTraP2 interpolated the bands from 108 irreducible k-points. The sums over the Fermi surface are at 300 K, without spin–orbit coupling. The plasma frequency is Drude's, unscreened. All electrons are taken to have one mean free path λ, which isn't calculated. Correlations that make electrons heavier are left out."], "caution": "The crystal's structure or ground state is in some doubt; see the notes after the results.", "values": {"plasma_frequency_eV": 3.54, "rms_fermi_velocity_1e5_m_per_s": 4.51, "resistivity_times_mean_free_path_1e-16_ohm_m2": 19.0, "lowest_plasma_frequency_eV": 3.42, "highest_plasma_frequency_eV": 3.76, "resistivity_times_mean_free_path_along_best_axis_1e-16_ohm_m2": 17.3, "resistivity_times_mean_free_path_along_worst_axis_1e-16_ohm_m2": 20.0}, "structure": {"cell": {"a": 7.618, "c": 4.088}, "sites": [["La", "3f", 0.4001, 0, 0], ["Pd", "1a", 0, 0, 0], ["Pd", "2d", "1/3", "2/3", 0.5], ["Ag", "3g", 0.7519, 0, 0.5]], "relaxed_in": "r²SCAN", "starting_structure": "a calculated one from the Alexandria database"}, "ground_state": {"method": "r²SCAN", "program": "dft", "energy_above_hull_meV_per_atom": 13, "magnetic_order": "none"}, "notes_on_the_results": {"notes": ["The plasma frequency is 3.42 eV in the ab plane and 3.76 along c, with a root mean square of 3.54. On their own k-mesh, these sums have 0.54 states per eV and atom at the Fermi level.", "The resistivity times λ is 20.0 × 10⁻¹⁶ Ω m² in the ab plane and 17.3 along c, with a harmonic mean of 19.0.", "The remaining notes are on the crystal's structure and ground state.", "The crystal lies 13 meV per atom above another structure of this formula, one built by analogy with a form of PrPdGa, in space group Pnma."]}, "run_times": {"this_property": ["r²SCAN single point with band energies (9 atoms, 250 k-points, bands at 49 k-points): 33 s on 4 vCPUs (AMD EPYC).", "r²SCAN single point with band energies, 2 runs (9 atoms, 250 k-points): 17 s (bands at 108 k-points) and 30 s (bands at 320 k-points) on 16 vCPUs (AMD EPYC).", "BoltzTraP2, band interpolation and Boltzmann transport, 2 runs (9 atoms, 6 bands): 5 s (49 irreducible k-points) and 5 s (108 irreducible k-points) on 4 vCPUs (AMD EPYC).", "Together these used 15 vCPU-minutes."]}}